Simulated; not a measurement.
{"molecule": "Al(SiMe3)Cl2", "what": "The cross section and rate for the ionisation of dichloro(trimethylsilyl)aluminium by electrons, with its polarisability, in the gas", "formula": "C3H9AlCl2Si", "ligands": {"SiMe3": "trimethylsilyl"}, "about": "Each species is calculated as one molecule in vacuum, in its lowest form found. Molecules are chosen to fill series, and some have never been made.", "series": ["The ions of M(SiMe3)Cl2, in the gas", "The ions of AlCl2X, in the gas", "The ions of Al(SiMe3)X2, in the gas"], "method": {"structure": "The lowest form found of the neutral, a singlet, from starts that the learned potential OrbMol-v2 proposed. It was relaxed in ωB97X-D3(BJ), in PySCF.", "cross_section": "The binary-encounter-Bethe (BEB) model of Kim and Rudd (Phys. Rev. A 50, 3954), a formula with no fitted constant, on the binding and kinetic energies of Hartree–Fock orbitals from PySCF 2.15.1. Those are in def2-TZVP. The level with the largest share (96%) of the orbital that ωB97X-D3(BJ)'s ion lacks is moved to ωB97M-V's vertical ionisation energy, as is any that lies above that, and the others keep Hartree–Fock's energies, which are often too deep. The rates depend strongly on those levels, so they're rougher than the peak. It's the total over all the ions that a collision gives, but leaves out excitation followed by autoionisation. Orbitals of like energies are listed together. Atoms beyond Ne have that basis uncontracted, and SBKJC core potentials, after Huo and Kim (Chem. Phys. Lett. 319, 576). Ionisation from those cores is left out.", "on_G₀W₀'s_levels": "The same sum, on ωB97X-D3(BJ)'s orbitals in that basis, with their binding energies from PySCF's G₀W₀ (density-fitted, by analytic continuation), and with no level moved. Each estimates a band of the photoelectron spectrum, without spin–orbit coupling, though beyond about 20 eV a real band often breaks up into satellites. Levels that DFT puts deeper than 40 eV only keep DFT's energies, and are marked so. A level's make-up is Löwdin's, in the free atoms' orbitals.", "dipole_and_polarisability": "ωB97M-V without its VV10 term, in PySCF, with all electrons in x2c-TZVPPall and diffuse functions. The polarisability is the electronic part alone, from the dipole in small static fields."}, "checks_against_measurements": ["On 13 measured peak cross sections of main-group molecules (etchants, CO2 and halides of Si, Ga, Ge and Sn), BEB on Hartree–Fock's levels is off by a mean of 1.54 Å² (20.6%), and it misses the limits that were set beforehand (20% in values, 50% in their differences, and 85% of those with the right sign). Its mean signed error is -9.8%, and its largest is 3.71 Å². Its differences between related molecules are 38% off, and 10 of the 11 that are clearly not zero have the right sign. On those 13, BEB on G₀W₀'s levels is off by 22.7%, and misses the limits too. On 7 more (alcohols, oxides of nitrogen and C2H2), which are too few to judge, the two are off by 12.5% and 20.6%, or 16.1% and 19.5% with a rough value for SiMe4.", "The rates, and the cross sections away from the peak, aren't checked.", "On 240 measured photoelectron bands up to 20 eV, of 50 small closed-shell molecules with no metal (matched in order), G₀W₀ is off by a mean of 0.24 eV (1.6%) and at most 1.0 eV, which passes the limit of 3% that was set beforehand. On 58 measured first bands of closed shells, many with heavy atoms, G₀W₀ is off by a mean of 0.15 eV (1.3%) and at most 0.5 eV, which passes the limit of 3% that was set beforehand. Radicals' aren't checked.", "On 16 measured polarisabilities (of hydrides, halides, three metallocenes and OsO4), ωB97M-V is off by a mean of 0.31 Å³ (3.6%), which passes the limit of 6% that was set beforehand, as do its trends. It had no case like this one, so this counts as unchecked."], "vertical_ionisation_energy_eV": {"ωB97M-V": 9.4, "PBE0-D3(BJ)": 9.18, "r²SCAN-D4": 9.01, "B2GP-PLYP-D3(BJ)": 9.33, "CCSD(T)": 9.48}, "Hartree–Fock_orbitals_[binding_eV,kinetic_eV,electrons]": [[10.1, 19.2, 2, "moved to the ionisation energy"], [12.1, 27.9, 4], [12.4, 23.3, 4], [13.1, 21.0, 4], [14.0, 22.7, 2], [14.7, 26.7, 2], [15.0, 25.6, 4], [15.4, 21.0, 2], [15.5, 23.9, 4], [16.0, 20.9, 2], [17.6, 17.0, 2], [25.4, 33.0, 4], [26.6, 28.2, 2], [29.3, 14.2, 4], [305.1, 435.9, 6]], "BEB_cross_section_Å²": {"10 eV": 0.119, "12 eV": 0.533, "15 eV": 2.51, "20 eV": 7.65, "30 eV": 14.5, "50 eV": 19.8, "70 eV": 20.6, "100 eV": 19.7, "200 eV": 15.1, "500 eV": 8.62, "1000 eV": 5.16}, "its_peak": {"eV": 68, "Å²": 20.6}, "BEB_rate_coefficient_for_Maxwellian_electrons_m³_per_s": {"kT = 2 eV": {"value": 4.3e-16, "with_the_methods'_highest_and_lowest_ionisation_energies": [4.2e-16, 4.9e-16]}, "kT = 3 eV": {"value": 3.8e-15, "with_the_methods'_highest_and_lowest_ionisation_energies": [3.7e-15, 4.1e-15]}, "kT = 5 eV": {"value": 2.6e-14, "with_the_methods'_highest_and_lowest_ionisation_energies": [2.6e-14, 2.8e-14]}, "kT = 10 eV": {"value": 1.4e-13, "with_the_methods'_highest_and_lowest_ionisation_energies": [1.4e-13, 1.5e-13]}}, "on_G₀W₀'s_levels": {"G₀W₀_levels_[binding_eV,kinetic_eV,electrons,make-up]": [[9.7, 20.2, 2, "31% Si 3p, 22% Cl 3p"], [11.3, 28.1, 4, "58% C 2p"], [11.6, 25.1, 2, "72% Cl 3p"], [11.9, 22.9, 2, "99% Cl 3p"], [12.3, 21.0, 4, "86% Cl 3p"], [13.2, 22.8, 2, "89% Cl 3p"], [14.0, 26.7, 4, "58% C 2p, 38% H 1s"], [14.2, 25.9, 2, "58% C 2p, 37% H 1s"], [14.6, 21.4, 2, "45% Cl 3p, 25% C 2p"], [14.6, 24.1, 4, "58% C 2p, 33% H 1s"], [15.0, 20.5, 2, "40% C 2p, 20% Cl 3p"], [16.2, 17.1, 2, "40% C 2p, 25% Si 3s"], [22.3, 33.9, 4, "52% C 2s, 37% H 1s"], [23.2, 28.2, 2, "48% C 2s, 32% H 1s"], [24.8, 14.3, 4, "85% Cl 3s"], [279.2, 435.5, 6, "99% C 1s", "DFT's"]], "BEB_cross_section_Å²": {"10 eV": 0.0611, "12 eV": 0.638, "15 eV": 3.33, "20 eV": 9.17, "30 eV": 16.7, "50 eV": 22.2, "70 eV": 22.8, "100 eV": 21.6, "200 eV": 16.5, "500 eV": 9.33, "1000 eV": 5.57}, "its_peak": {"eV": 66, "Å²": 22.9}, "BEB_rate_coefficient_for_Maxwellian_electrons_m³_per_s": {"kT = 2 eV": 5.1e-16, "kT = 3 eV": 4.6e-15, "kT = 5 eV": 3.2e-14, "kT = 10 eV": 1.7e-13}, "agreement": "Its first level, at 9.66 eV, is 3% above ωB97M-V's vertical ionisation energy. Its peak is 11% above that on Hartree–Fock's levels, and its rate at kT = 3 eV is 22% above theirs."}, "in_ωB97M-V": {"dipole_moment_D": 3.07, "mean_polarisability_Å³": 18.1}, "atoms_in_ωB97X-D3(BJ)_Å": "Al 0.000 0.000 0.000; C 1.836 -2.352 -1.861; Si 1.067 -0.652 -2.081; C 2.390 0.598 -2.534; C -0.236 -0.734 -3.431; H 1.080 -3.099 -1.571; H 2.622 -2.347 -1.090; H 2.294 -2.684 -2.807; H 3.160 0.668 -1.749; H 1.962 1.603 -2.672; H 2.888 0.307 -3.474; H 0.218 -1.073 -4.377; H -1.039 -1.441 -3.169; H -0.697 0.250 -3.613; Cl 0.640 1.623 1.167; Cl -1.653 -1.048 0.762", "run_times": ["ωB97X-D3(BJ) relaxations of a neutral species, with its vibrations, and its single points in four functionals and with spin–orbit coupling, and its ions at that structure, its Hartree–Fock orbitals and its dipole in small fields, in PySCF (16 atoms): 865 s on 8 vCPUs (Intel Xeon).", "ωB97X-D3(BJ) single points of a neutral and its cation, with the neutral's Hartree–Fock orbitals and G0W0 levels, in PySCF (16 atoms): 156 s on 8 vCPUs (Intel Xeon)."]}